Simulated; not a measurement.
{"conductor": "RuAl (CsCl type)", "boundary": "Σ9 (221)[1-10] symmetric tilt boundary", "disorientation_deg": 38.9, "guest": "C as an interstitial", "series": ["The resistance that guests add to the Σ9 (221)[1-10] symmetric tilt boundary of RuAl (CsCl type)", "The resistance that C adds to conductors' grain boundaries"], "method": "Landauer transmission at zero bias between two semi-infinite perfect crystals, from plane-wave PAW DFT in our DFT code, in r²SCAN, PBEsol and LAK (the meta-GGA of Lebeda, Aschebrock and Kümmel), all on one structure. The junction's potential comes from a slab of 98 atoms, with about 15 Å or more of each crystal, k-points that span 38 Å or more, a Gaussian smearing of 0.1 eV and no search for lower electronic states. Each crystal's potential comes from a bulk run of its own. The plane waves fade out smoothly around 450 eV in r²SCAN, 390 eV in PBEsol and 570 eV in LAK. The conductance per area, G, is averaged over the electrons' energies at 300 K, with the atoms at rest, and is summed over 901 inequivalent k-points in r²SCAN, which the program refined. With G₁ and G₂ the perfect crystals' ballistic conductances, the specific resistance is 1/G − (1/G₁ + 1/G₂)/2, a formula that takes the arriving electrons' directions to be randomised. 1 fΩ m² is 10⁻¹⁵ Ω m². Those sizes and methods are of the cell with 3.75 guests per nm². The clean boundary has the same cutoffs, in its own repeat.", "structure_found_by": "The clean boundary is flat, ordered and at 0 K. 1,009 trials on interatomic potentials, ranked by the learned potential PET-MAD, proposed its forms, at the crystal's own composition. r²SCAN relaxed the best in a periodic bicrystal, whose boundaries are about 12 Å apart, and this is the lowest that ended soundly, or the simplest that ties with it. It was then set between two perfect crystals at r²SCAN's lattice, which were held at the offset of that bicrystal's grains, and r²SCAN relaxed the 19 Å between them again, in a slab with about 7 Å or more of each. At 1.25 guests per nm², a learned potential proposed the guest's sites, r²SCAN relaxed 6 of them, and the lowest sound one was taken. Each denser cell starts from that site in a smaller repeat, with no new search, so it needn't be the lowest form at its coverage, and whether it would form wasn't calculated. Every cell was relaxed as a bicrystal with guests at one of its two boundaries, whose grains could part and slide, and then between perfect crystals as the clean one was. The guests are an ordered array, and not a random one. The dilute guest had no moment over 0.1 μB, so no cell has spin.", "tests": "On 15 ordered grain boundaries in 11 conductors, 25 Å of each crystal in the slab changed the resistance by at most 0.5%. Relaxing a region about 10 Å thicker around each of those boundaries changed its resistance by at most 2%. As a second code, SIESTA with TBtrans repeated 200 of our smaller ordered boundaries in PBEsol, on the same structures and by the same formula. Of those, 95 had a guest, and 183 were drawn at random. It gave no result on 2 more. Our DFT code's whole resistance differed from SIESTA's by a median 1.3%, and by at most 20%. In seven null tests, in which the guest was the host's own atom in a shaken supercell, the resistance came within 1.5% of the clean boundary's, and our margin for a real change is twice that. Without the refined run, what the guests add in the main method moved by a median 0.2% of the clean boundary's resistance, and by at most 3%, in 51 cells of 19 cases. A null test at copper's coherent twin was then 3.6% off, so without that run the margin is 7% at a boundary that reflects under a tenth.", "lab_check": "We found no usable measurement of what a known amount of an impurity adds to a boundary's resistance. On elemental metals' clean boundaries this method missed its lab check, as in earlier studies, since real polycrystals resisted up to several times as much.", "the_dilute_site": {"about": "In r²SCAN, PBEsol and RPBE, on r²SCAN's structures, scaled to each method's lattice, at a fixed length and at 0 K. A negative energy favours the boundary over the guest's lowest such site in the bulk. In 20 tests, twice the area moved such an energy by about 0.04 eV on average (3 to 6% of the mean size), and by 0.2 eV at most. The lab check above isn't of these energies.", "sort": "an added atom", "distance_from_the_boundary's_plane_A": 1.44, "segregation_energy_eV": {"r²SCAN": -0.97, "PBEsol": -0.97, "RPBE": -0.87}}, "by_coverage": [{"guests_per_nm2": 1.25, "guests'_spacing_along_their_rows_and_between_those_A": [8.9, 8.9], "doubts": ["Some of these results are doubtful; see the notes after them."], "results": {"r²SCAN": {"specific_resistance_fOhm_m2": 1.06, "conductance_per_fOhm_m2": 0.5589, "perfect_crystal's_ballistic_conductance_per_fOhm_m2": 1.38, "percent_of_channels_reflected": 59.4, "program's_estimate_of_the_k_sum's_error_in_the_conductance_percent": 0.9}, "PBEsol": {"specific_resistance_fOhm_m2": 1.01, "conductance_per_fOhm_m2": 0.5754, "perfect_crystal's_ballistic_conductance_per_fOhm_m2": 1.38, "percent_of_channels_reflected": 58.2, "program's_estimate_of_the_k_sum's_error_in_the_conductance_percent": 0.9}, "LAK": {"specific_resistance_fOhm_m2": 1.13, "conductance_per_fOhm_m2": 0.5376, "perfect_crystal's_ballistic_conductance_per_fOhm_m2": 1.38, "percent_of_channels_reflected": 60.9, "program's_estimate_of_the_k_sum's_error_in_the_conductance_percent": 0.8}}, "clean_boundary's_specific_resistance_fOhm_m2": {"r²SCAN": 0.85, "PBEsol": 0.819, "LAK": 0.901}, "added_resistance_fOhm_m2": {"r²SCAN": 0.213, "PBEsol": 0.193, "LAK": 0.233}, "added_as_percent_of_the_clean": {"r²SCAN": 25, "PBEsol": 24, "LAK": 26}, "agreement": "All 3 methods with a value have it raise the resistance, by 24% to 26%.", "in_r²SCAN": {"guest's_neighbours_within_1.25_times_its_shortest_bonds_A": {"Ru": [1.99, 2.01, 2.04, 2.08], "Al": [2.07, 2.32]}, "widening_over_the_clean_boundary_A": 0.09, "grains'_slide_from_the_start_A": 0.06, "largest_change_in_a_distance_under_3.5_A_from_the_start_A": 0.04, "guest's_Bader_charge_e": -1.26}, "notes_on_the_results": {"doubts": ["In r²SCAN and PBEsol and LAK this cell or the clean one lacks the second, refined self-consistent run, so their difference is less sure."]}}, {"guests_per_nm2": 3.75, "guests'_spacing_along_their_rows_and_between_those_A": [4.2, 6.3], "doubts": ["Some of these results are doubtful; see the notes after them."], "results": {"r²SCAN": {"specific_resistance_fOhm_m2": 1.5, "conductance_per_fOhm_m2": 0.4488, "perfect_crystal's_ballistic_conductance_per_fOhm_m2": 1.38, "percent_of_channels_reflected": 67.5, "program's_estimate_of_the_k_sum's_error_in_the_conductance_percent": 0.8}, "PBEsol": {"specific_resistance_fOhm_m2": 1.45, "conductance_per_fOhm_m2": 0.4606, "perfect_crystal's_ballistic_conductance_per_fOhm_m2": 1.38, "percent_of_channels_reflected": 66.6, "program's_estimate_of_the_k_sum's_error_in_the_conductance_percent": 0.8}, "LAK": {"specific_resistance_fOhm_m2": 1.57, "conductance_per_fOhm_m2": 0.4363, "perfect_crystal's_ballistic_conductance_per_fOhm_m2": 1.38, "percent_of_channels_reflected": 68.3, "program's_estimate_of_the_k_sum's_error_in_the_conductance_percent": 0.7}}, "clean_boundary's_specific_resistance_fOhm_m2": {"r²SCAN": 0.85, "PBEsol": 0.819, "LAK": 0.901}, "added_resistance_fOhm_m2": {"r²SCAN": 0.653, "PBEsol": 0.627, "LAK": 0.665}, "added_as_percent_of_the_clean": {"r²SCAN": 77, "PBEsol": 77, "LAK": 74}, "agreement": "All 3 methods with a value have it raise the resistance, by 74% to 77%.", "in_r²SCAN": {"guest's_neighbours_within_1.25_times_its_shortest_bonds_A": {"Ru": [2.01, 2.01, 2.03, 2.08], "Al": [2.08, 2.47]}, "widening_over_the_clean_boundary_A": 0.28, "grains'_slide_from_the_start_A": 0.38, "largest_change_in_a_distance_under_3.5_A_from_the_start_A": 0.26, "guest's_Bader_charge_e": -1.2}, "notes_on_the_results": {"doubts": ["From its start at the searched site the grains slid by 0.4 Å, and neighbours' distances changed by up to 0.3 Å. So the boundary has changed its form, and the added resistance includes that.", "In r²SCAN and PBEsol and LAK this cell or the clean one lacks the second, refined self-consistent run, so their difference is less sure."]}}], "the_boundary": {"about": "In r²SCAN, for the clean boundary in the periodic bicrystal. A bond joins unlike atoms within 3.23 Å. An atom is disturbed if its neighbours lie, as a root mean square, over a tenth of the shortest bond from their places in either grain.", "lattice_constants_A": [2.983, 2.983, 2.983], "energy_J_m2": 1.582, "excess_volume_A3_per_A2": 0.28, "repeat's_area_A2": 26.7, "the_boundary's_plane_is": "a mirror", "disturbed_atoms_per_nm2": 41.2, "net_bonds_missing_per_nm2": 7.5, "shortest_distances_A": {"bicrystal": {"Al–Al": 2.75, "Al–Ru": 2.34, "Ru–Ru": 2.53}, "bulk": {"Al–Al": 2.98, "Al–Ru": 2.58, "Ru–Ru": 2.98}}}, "structure_at_3.75_guests_per_nm2": {"guest's_place_among_the_atoms_between_counted_from_0": 21, "repeat_in_the_plane_A": [[4.2186, 0.0, 0.0], [2.1093, 6.328, 0.0]], "lower_crystal": {"fills_the_heights_below_A": 2.887, "vectors_A": [[4.2186, 0.0, 0.0], [-2.1093, 6.328, 0.0], [0.0, -2.8124, 0.9943]], "atoms_A": [["Ru", 2.1, -0.001, 6.118], ["Al", 2.1, -0.704, 8.604]]}, "atoms_between_A": [["Ru", 4.209, 2.111, 3.136], ["Al", 2.1, 0.705, 3.628], ["Ru", 2.099, 5.624, 4.132], ["Al", 4.208, 4.217, 4.636], ["Ru", 2.1, 2.817, 5.124], ["Al", 4.209, 1.413, 5.625], ["Ru", 2.1, 0.005, 6.101], ["Al", 2.1, 4.918, 6.637], ["Ru", 4.21, 3.517, 7.119], ["Al", 2.101, 2.12, 7.611], ["Ru", 4.212, 0.707, 8.097], ["Al", 4.215, 5.65, 8.556], ["Ru", 2.106, 4.217, 9.162], ["Al", 4.217, 2.745, 9.596], ["Ru", 2.103, 1.412, 10.115], ["Al", 4.198, 0.018, 10.567], ["Ru", 4.196, 4.819, 11.009], ["Al", 2.131, 3.493, 11.698], ["Al", 2.06, 0.552, 12.318], ["Ru", 4.238, 2.142, 12.346], ["Ru", 4.008, 4.675, 13.587], ["C", 5.213, 3.094, 13.855], ["Al", 6.061, 6.198, 14.108], ["Ru", 1.766, 1.296, 14.558], ["Al", 3.795, 2.567, 15.279], ["Ru", 1.778, 4.02, 15.455], ["Al", 3.89, 5.459, 16.115], ["Ru", 3.884, 0.484, 16.583], ["Al", 1.771, 1.93, 17.136], ["Ru", 3.885, 3.356, 17.607], ["Al", 1.775, 4.74, 18.103], ["Ru", 3.883, 6.149, 18.596], ["Al", 3.885, 1.228, 19.082], ["Ru", 1.779, 2.643, 19.595], ["Al", 3.888, 4.046, 20.092], ["Ru", 5.999, 5.452, 20.595], ["Al", 1.778, 0.527, 21.076], ["Ru", 3.888, 1.931, 21.583]], "upper_crystal": {"fills_the_heights_above_A": 21.832, "vectors_A": [[-4.2186, 0.0, 0.0], [2.1093, -6.328, 0.0], [0.0, 2.8124, 0.9943]], "atoms_A": [["Ru", 1.777, -0.18, 18.6], ["Al", 1.777, 0.523, 21.086]]}}, "run_times": ["r²SCAN relaxation between two leads, in our DFT code (65 atoms): 10 s on one H200.", "r²SCAN relaxation of a bicrystal and its third vector, in our DFT code, 2 runs (144 to 145 atoms): 50 to 175 s each on 32 vCPUs (AMD EPYC 9755).", "r²SCAN relaxation between two leads, in our DFT code, 2 runs (66 to 190 atoms): 172 to 409 s each on 32 vCPUs (Intel Xeon).", "r²SCAN transmission in our DFT code, 3 runs (97 to 286 atoms): 387 to 5,420 s each on 32 vCPUs (AMD EPYC, Intel Xeon).", "PBEsol transmission in our DFT code, 3 runs (97 to 286 atoms): 211 to 6,736 s each on 32 vCPUs (AMD EPYC, AMD EPYC 9755).", "LAK transmission in our DFT code, in which at least one calculation stopped for want of memory (286 atoms): 577 s on 32 vCPUs (Intel Xeon).", "LAK transmission in our DFT code (286 atoms): 443 s on one H100.", "LAK transmission in our DFT code, 2 runs (97 to 98 atoms): 640 to 907 s each on 32 vCPUs (AMD EPYC, AMD EPYC 9755).", "r²SCAN relaxation of a bicrystal and its third vector, in our DFT code, 2 runs (48 to 49 atoms): 22 to 53 s each on 16 vCPUs (AMD EPYC, Intel Xeon 6975P-C)."]}